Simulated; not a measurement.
{"subject": "Diffusion of one V adatom on Ta(110)", "series": ["Adatoms on Ta(110), in which the adatom changes", "V adatoms on metals' bcc (110) faces, in which the substrate's metal changes"], "substrate": "The cell has Ta₆₄ and one adatom, in 11.41 × 11.41 Å at 109°, and is 22.5 Å high. It was cut from the bcc crystal (a = 3.294 Å in r²SCAN+rVV10), with close-packed rows along x, and its lowest 32 atoms are held. The clean slab was relaxed in each semilocal method, also from one random shake, which found nothing lower by over 0.02 eV. No other reconstruction was tried, whatever the real face does.", "method": {"r²SCAN+rVV10": "Plane-wave PAW in the DFT code, with a cutoff of 450 eV (the middle of a smooth one), 3 × 3 k-points centred on Γ, Gaussian smearing of 0.15 eV extrapolated to zero, and a dipole correction. Spin is collinear, with a free moment. Each site and saddle is converged to 0.03 eV/Å on DFT's own forces, and each saddle's DFT curvature along its path is negative or nearly zero, unless a doubt says otherwise. Forces had an SCF tolerance of 1e-6 eV an atom, which is looser than the default. Each energy had the default, and the program's search for lower electronic states.", "PBEsol": "Converged in the same way at its own lattice constant (-0.4%), with a cutoff of 420 eV. Its points began at r²SCAN+rVV10's, and it had no search of its own for other sites or paths.", "RPBE": "Converged in the same way at its own lattice constant (+1.4%), with a cutoff of 420 eV. Its points began at r²SCAN+rVV10's, and it had no search of its own for other sites or paths.", "search": "The learned potential PET-OMat-S v1.0.0, corrected to this case's 11 r²SCAN+rVV10 points, proposed the structures. From 6 unlike places it found 1 site and traced 2 paths between sites, and 2 exchanges with one surface atom, of which DFT followed the lowest if it came within about 0.6 eV of the hops. Every energy here is DFT's, but which sites a saddle joins, and the stability of each point in other directions, rest on that corrected potential. An exchange that DFT didn't follow can still end far below the adatom's lowest site.", "left_out": "The energies have no zero-point or thermal part, and no spin–orbit coupling. The cell is neutral, and the surface has no defects but those named."}, "known_errors": ["Against 87 measured barriers on flat faces, mostly of metals, r²SCAN+rVV10's median error is 26% (0.08 eV), more often too high than too low, which misses our mark of 20%. Between cases that share an adatom or a substrate and differ by over 0.1 eV, it has the right order in 169 of 186 pairs, with a mean error of 47% of the mean difference. The measurements have errors too, and those of different laboratories sometimes differ severalfold. On the 67 that all three have, the median errors are 25% in r²SCAN+rVV10, 26% in PBEsol and 19% in RPBE.", "Against 26 measured adsorption energies of metal atoms, nearly all on metals, r²SCAN+rVV10's median error is 26% (0.53 eV; always guessing the measured median gives 15%), and it binds too strongly in 21. That misses our mark of 10%.", "A harder search from other starts, begun on another potential, was made for 24 random cases of this sort. It changed none of 31 barriers by over 0.03 eV, and 2 more had a value in only one of the searches. Rearranged structures are only met by chance, and it met one over 0.1 eV below the usual search's lowest in 1 of those cases. In one its lowest site was 1.6 eV (20%) higher.", "In 15 random cases on flat metals, two more layers with a finer k-mesh and more vacuum changed barriers by a mean of 0.01 eV (2% of their mean size) and at most 0.03 eV, and adsorption energies by a mean of 0.04 eV (1% or less of their mean size) and at most 0.14 eV. In 1 case the larger cell gave no barrier. In one more the two cells' lowest sites were unlike structures, 2.8 eV apart.", "In 11 random cases on flat metals, a wider cell changed barriers by a mean of 0.01 eV (3% of their mean size) and at most 0.07 eV, and adsorption energies by a mean of 0.04 eV (1% of their mean size) and at most 0.11 eV. In one more the two cells' lowest sites were unlike structures, 1.1 eV apart."], "meanings": "An adsorption energy is from the clean slab and the free atom, and is negative where the atom binds. A barrier for hopping is the highest saddle on the lowest route that was found from the adatom's lowest site to a copy of it, less that site's energy. A structure counts as rearranged, and not as a site, if an atom of the slab has left its place, or if the adatom lies over 2 Å below where it would touch the slab from above (by covalent radii).", "energies_eV": {"barrier for hopping, in the easiest direction": {"r²SCAN+rVV10": 0.274, "PBEsol": 0.377, "RPBE": 0.328}, "adsorption energy": {"r²SCAN+rVV10": -4.447, "PBEsol": -4.989, "RPBE": -4.175}}, "agreement_between_methods": ["The barrier for hopping spans 0.103 eV among these 3 methods, or 32% of their mean size.", "The adsorption energy spans 0.814 eV among these 3 methods, or 18% of their mean size.", "They agree on the sign of each energy that more than one of them gives."], "rates_per_second": {"about": "At 25, 100, 250 and 400 °C, for crossing one copy of that saddle from the site that its barrier counts from, by transition-state theory with no tunnelling or recrossing. Every method takes r²SCAN+rVV10's prefactors, which treat the adatom alone, on a held slab, as a quantum harmonic oscillator. The prefactors haven't been checked against measurements, and an error of 0.1 eV in a barrier changes a rate 49-fold at 25 °C and 5.6-fold at 400 °C.", "hopping, in the easiest direction": {"prefactor": "2.2e12, 2.2e12, 2.2e12, 2.2e12 (from vibrations of 1.9, 3.9 and 5.8 THz at the site, and 3.3 and 5.9 THz across the saddle)", "r²SCAN+rVV10": "5.1e7, 4.3e8, 4.9e9, 1.9e10", "PBEsol": "9.2e5, 1.8e7, 5.0e8, 3.2e9", "RPBE": "6.2e6, 8.0e7, 1.5e9, 7.5e9", "fastest_over_slowest": "55, 25, 9.8, 5.9"}}, "routes_in_r²SCAN+rVV10": {"barrier for hopping, in the easiest direction": "Routes of this height span the whole plane. On the corrected potential one of them has 1 move, of 2.9 Å, and advances by (-2.9, 0.0) Å."}, "sites_and_saddles_in_r²SCAN+rVV10": {"lowest site": {"place": "a long bridge (the lattice's own site)", "nearest_neighbours_A": "2 Ta at 2.57, 1 Ta at 2.95, 1 Ta at 2.96", "height_over_the_clean_slab's_outermost_atom_A": 1.9, "most_displaced_atom_of_the_slab": "Ta, by 0.07 Å", "adatom's_Bader_charge_e": 0.12, "adatom's_Hirshfeld_moment_muB": 2.67, "cell's_moment_muB": 2.21, "change_in_the_work_function_eV": -0.53, "atoms_around_the_adatom_A": "V 0.00 0.00 0.00; Ta 0.97 1.37 -1.95; Ta -0.97 -1.38 -1.95; Ta -1.89 1.33 -1.84; Ta 1.89 -1.34 -1.84; Ta 0.00 0.00 -4.17"}, "saddle of the hop": {"energy_over_the_lowest_site_eV": 0.274, "place": "a short bridge", "nearest_neighbours_A": "2 Ta at 2.54", "height_over_the_clean_slab's_outermost_atom_A": 2.0, "most_displaced_atom_of_the_slab": "Ta, by 0.14 Å", "adatom's_Bader_charge_e": 0.15, "adatom's_Hirshfeld_moment_muB": 2.83, "cell's_moment_muB": 1.71, "change_in_the_work_function_eV": -0.59, "adatom's_rough_share_of_the_motion_along_the_path": 0.96, "atoms_around_the_adatom_A": "V 0.00 0.00 0.00; Ta 1.48 -0.04 -2.06; Ta -1.49 0.05 -2.06; Ta -0.44 -2.58 -1.92; Ta 0.44 2.59 -1.92; Ta 2.40 -2.74 -1.97; Ta -2.41 2.75 -1.97"}}, "clean_surface": {"work_function_eV": {"r²SCAN+rVV10": 4.99, "PBEsol": 4.88, "RPBE": 4.65}, "top_layer's_d_band_centre_from_the_Fermi_level_eV": {"r²SCAN+rVV10": {"Ta": 1.23}}}, "free_atom": {"moment_muB": {"r²SCAN+rVV10": 5.0, "PBEsol": 5.0, "RPBE": 5.0}, "has_fractional_occupations_in": ["PBEsol"], "note": "Each is that method's lowest state, while the real atom has 3 unpaired electrons (by ASE's table)."}, "run_times": ["r²SCAN+rVV10 relaxation of a bulk metal in the DFT code (1 atoms): 12 s on 8 vCPUs (AMD EPYC).", "r²SCAN+rVV10 relaxation of a clean slab (64 atoms): 846 s on 16 vCPUs (AMD EPYC).", "search for sites and paths on the learned potential PET-OMat-S v1.0.0 (65 atoms): 66 s on 8 vCPUs (Intel Xeon).", "r²SCAN+rVV10 single points that steer the search in the DFT code, 4 runs (65 atoms): 17 to 27 s each on one H100.", "search for sites and paths on the learned potential PET-OMat-S v1.0.0, corrected to the DFT points so far, 3 runs (65 atoms): 76 to 229 s each on 8 vCPUs (AMD EPYC, Intel Xeon).", "r²SCAN+rVV10 points that settle a minimum, and its search for lower states, in the DFT code (65 atoms): 58 s on one H100.", "r²SCAN+rVV10 points that settle a saddle, and its search for lower states, in the DFT code (65 atoms): 68 s on one H100.", "r²SCAN+rVV10 single point of a clean slab, with the search for lower states, in the DFT code (64 atoms): 767 s on 16 vCPUs (AMD EPYC).", "r²SCAN+rVV10 states of a free atom in the DFT code (1 atoms): 68 s on 8 vCPUs (AMD EPYC).", "r²SCAN+rVV10 single points for the adatom's vibrations in the DFT code, 2 runs (65 atoms): 54 to 73 s each on one H100.", "PBEsol relaxation of a bulk metal in the DFT code (1 atoms): 8 s on 8 vCPUs (AMD EPYC).", "PBEsol relaxation of a clean slab, 2 runs (64 atoms): 30 to 420 s each on 16 vCPUs (AMD EPYC).", "PBEsol single point of a clean slab, with the search for lower states, in the DFT code (64 atoms): 391 s on 16 vCPUs (AMD EPYC).", "PBEsol states of a free atom in the DFT code (1 atoms): 22 s on 8 vCPUs (AMD EPYC).", "PBEsol points that settle a minimum, and its search for lower states, in the DFT code (65 atoms): 40 s on one H100.", "PBEsol points that settle a saddle, and its search for lower states, in the DFT code (65 atoms): 42 s on one H100.", "RPBE relaxation of a bulk metal in the DFT code (1 atoms): 9 s on 8 vCPUs (AMD EPYC).", "RPBE relaxation of a clean slab, 2 runs (64 atoms): 38 to 529 s each on 16 vCPUs (AMD EPYC).", "RPBE single point of a clean slab, with the search for lower states, in the DFT code (64 atoms): 413 s on 16 vCPUs (AMD EPYC).", "RPBE states of a free atom in the DFT code (1 atoms): 31 s on 8 vCPUs (AMD EPYC).", "RPBE points that settle a minimum, and its search for lower states, in the DFT code (65 atoms): 41 s on one H100.", "RPBE points that settle a saddle, and its search for lower states, in the DFT code (65 atoms): 60 s on one H100."]}